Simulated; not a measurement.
{"series": "V in the voids of amorphous equal alloys of Zr", "what_changes": "the other metal", "about": "These values are gathered from the members' own records, and the series may have further members that aren't given here. A pair of members is compared in the methods that have both. The methods disagree on it if two put it in opposite orders, each by more than any stated margin, and it's otherwise too close to tell if one is within that margin. Signs are counted likewise. A percentage is null where the mean size is within the margin. Agreement between methods doesn't show that they're right.", "quantities": [{"quantity": "the mean solution energy of an extra atom that was put into a void, against its element, in eV", "methods_and_checks": ["Plane-wave PAW DFT, on paths that a learned potential proposed, in cells of 100 to 120 atoms that learned potentials quenched. The other methods are single points on them, and PBEsol's and RPBE's are scaled to their own volumes. This missed its check. In 16 scored cases in glasses of metals alone, the main method's mean barrier was on average 48% from the measured activation energy of diffusion (Hahn et al., 1987; Dörner and Mehrer, 1991; Sharma et al., 1994; Faupel et al., 2003; Rigoni et al., 2024), and too low in all, where our mark was 20%. So these single hops' barriers and rates shouldn't be taken for those of long-range diffusion. Changes between guests in one glass were off by a mean of 0.18 eV, or 65% of their measured size, and 8 of the 8 over 0.3 eV had the right sign. Ag's mean barrier in CuZr was 32% over a doubtful measurement that we had set aside beforehand. No solution energy was checked. Sites differ, so in nitrides and carbides a case's mean solution energy has a standard error of about 0.24 eV (34% of its typical size), and its mean barrier one of 0.23 eV (18%). In other hosts those are 0.16 eV (26%) and 0.18 eV (16%)."], "members": [{"member": "amorphous Co₅₀Zr₅₀"}, {"member": "amorphous Ni₅₀Zr₅₀", "note": "In 1 of 6 places it took a host atom's site.", "r²SCAN": 0.45, "PBEsol": 0.65, "RPBE": 0.62}, {"member": "amorphous Cu₅₀Zr₅₀", "note": "In 2 of 6 places it took a host atom's site.", "PBEsol": 0.74, "RPBE": 0.67}, {"member": "amorphous Ru₅₀Zr₅₀", "note": "In 2 of 6 places it took a host atom's site. Its record has doubts on 1 of 6 places.", "r²SCAN": 0.19, "PBEsol": 0.19, "RPBE": 0.22}]}, {"quantity": "the mean barrier of the lowest single hop that was found from where it came to rest, in eV", "methods_and_checks": ["Plane-wave PAW DFT, on paths that a learned potential proposed, in cells of 100 to 120 atoms that learned potentials quenched. The other methods are single points on them, and PBEsol's and RPBE's are scaled to their own volumes. This missed its check. In 16 scored cases in glasses of metals alone, the main method's mean barrier was on average 48% from the measured activation energy of diffusion (Hahn et al., 1987; Dörner and Mehrer, 1991; Sharma et al., 1994; Faupel et al., 2003; Rigoni et al., 2024), and too low in all, where our mark was 20%. So these single hops' barriers and rates shouldn't be taken for those of long-range diffusion. Changes between guests in one glass were off by a mean of 0.18 eV, or 65% of their measured size, and 8 of the 8 over 0.3 eV had the right sign. Ag's mean barrier in CuZr was 32% over a doubtful measurement that we had set aside beforehand. No solution energy was checked. Sites differ, so in nitrides and carbides a case's mean solution energy has a standard error of about 0.24 eV (34% of its typical size), and its mean barrier one of 0.23 eV (18%). In other hosts those are 0.16 eV (26%) and 0.18 eV (16%)."], "members": [{"member": "amorphous Co₅₀Zr₅₀"}, {"member": "amorphous Ni₅₀Zr₅₀", "note": "In 1 of 6 places it took a host atom's site.", "r²SCAN": 0.97, "RPBE": 0.82}, {"member": "amorphous Cu₅₀Zr₅₀", "note": "In 2 of 6 places it took a host atom's site.", "r²SCAN": 0.79, "PBEsol": 0.75, "RPBE": 0.71}, {"member": "amorphous Ru₅₀Zr₅₀", "note": "In 2 of 6 places it took a host atom's site. Its record has doubts on 1 of 6 places.", "r²SCAN": 1.18, "PBEsol": 1.21, "RPBE": 1.1}]}, {"quantity": "the mean energy at that hop's top, against the guest's element, in eV", "methods_and_checks": ["Plane-wave PAW DFT, on paths that a learned potential proposed, in cells of 100 to 120 atoms that learned potentials quenched. The other methods are single points on them, and PBEsol's and RPBE's are scaled to their own volumes. This missed its check. In 16 scored cases in glasses of metals alone, the main method's mean barrier was on average 48% from the measured activation energy of diffusion (Hahn et al., 1987; Dörner and Mehrer, 1991; Sharma et al., 1994; Faupel et al., 2003; Rigoni et al., 2024), and too low in all, where our mark was 20%. So these single hops' barriers and rates shouldn't be taken for those of long-range diffusion. Changes between guests in one glass were off by a mean of 0.18 eV, or 65% of their measured size, and 8 of the 8 over 0.3 eV had the right sign. Ag's mean barrier in CuZr was 32% over a doubtful measurement that we had set aside beforehand. No solution energy was checked. Sites differ, so in nitrides and carbides a case's mean solution energy has a standard error of about 0.24 eV (34% of its typical size), and its mean barrier one of 0.23 eV (18%). In other hosts those are 0.16 eV (26%) and 0.18 eV (16%)."], "members": [{"member": "amorphous Co₅₀Zr₅₀"}, {"member": "amorphous Ni₅₀Zr₅₀", "note": "In 1 of 6 places it took a host atom's site.", "r²SCAN": 1.42, "PBEsol": 1.49, "RPBE": 1.44}, {"member": "amorphous Cu₅₀Zr₅₀", "note": "In 2 of 6 places it took a host atom's site.", "PBEsol": 1.49, "RPBE": 1.38}, {"member": "amorphous Ru₅₀Zr₅₀", "note": "In 2 of 6 places it took a host atom's site. Its record has doubts on 1 of 6 places.", "r²SCAN": 1.37, "PBEsol": 1.41, "RPBE": 1.32}]}]}